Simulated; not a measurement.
{"formula": "K2LiPa3S8", "space_group": "Cm", "property": "band gap", "method": {"name": "HSE06, without phonons or spin–orbit coupling", "program": "dft", "known_error": "We have no test on such magnets, and in our tests on four magnetic dioxides of actinides HSE06 missed the measured gap by 0.3 eV on average."}, "notes": ["The least direct gap is taken within one spin.", "HSE06 with spin–orbit coupling isn't set up here for magnets.", "Spin–orbit coupling, which is left out, splits a partly filled f shell, and may change this gap markedly.", "Coordinates of k are in the reciprocal axes of the conventional cell.", "The remaining notes are on the crystal's structure and ground state.", "Few compounds of Pa have been made, so a missing competing phase is likelier than usual.", "A partly filled 5f shell has several states in r²SCAN, and a calculation can end in one that is up to 0.1 eV per atom above the lowest, with another gap and another ranking of the magnetic orders. An order of the 5f electrons can distort a crystal far more here than it really does: in our tests it strained a cubic one by 3.5%.", "r²SCAN+rVV10 can give a metal moments that are too large, or that the real one lacks, and can choose the wrong order."], "caution": "The crystal's structure or ground state is in some doubt; see the notes after the results.", "structure": {"cell": {"a": 13.994, "b": 7.916, "c": 7.774, "beta": 107.17}, "sites": [["K", "2a", 0, 0, 0], ["K", "2a", 0.3397, 0, 0.0054], ["Li", "2a", 0.4319, 0, 0.522], ["Pa", "2a", 0.9165, 0, 0.4836], ["Pa", "4b", 0.1698, 0.2523, 0.4942], ["S", "2a", 0.1158, 0, 0.6917], ["S", "2a", 0.2118, 0, 0.2987], ["S", "2a", 0.6269, 0, 0.6865], ["S", "2a", 0.7197, 0, 0.2926], ["S", "4b", 0.3641, 0.2551, 0.6834], ["S", "4b", 0.4761, 0.2512, 0.3019]], "relaxed_in": "r²SCAN+rVV10", "starting_structure": "a calculated one from the Alexandria database"}, "values": {"band_gap_eV": 0.69, "gap_type": "indirect, but nearly direct", "valence_top_at": "zone-boundary point k = (0.5, 0.5, −0.5)", "conduction_bottom_at": "zone-boundary point k = (0.5, 0.5, 0)", "least_direct_gap_eV": 0.7, "least_direct_gap_at": "zone-boundary point k = (0.5, 0.5, −0.5)", "band_gap_with_spin_orbit_eV": null, "sizes_of_the_largest_moments_within_atomic_spheres_μB": {"Pa": 0.9}}, "ground_state": {"method": "r²SCAN+rVV10", "program": "dft", "energy_above_hull_meV_per_atom": 86, "band_gap_eV": 0.0, "band_gap_with_spin_orbit_eV": 0.0, "magnetic_order": "ferromagnetic", "kind_of_order_is_decided_in_this_method": false}, "notes_on_the_results": {"notes": ["Both edges belong to the majority spin.", "The structure was relaxed as a metal's, since r²SCAN+rVV10 leaves it no gap.", "The remaining notes are on the crystal's structure and ground state.", "The crystal's relaxation began in space group R3m with 14 atoms in the primitive cell, and didn't keep that symmetry.", "The ground state's moments on protactinium are the spins alone, without the orbital moments that spin–orbit coupling brings. The real moments on protactinium, and their order, may be quite different, or they may vanish.", "The magnetic order is undecided, since an order that lay near or below parallel spins in rougher runs has no final run on this structure.", "The ground state's Fermi level lies about 0.3 eV above a gap of about 1.8 eV, with 2 electrons between them for every 14 atoms. r²SCAN puts the filled 5f levels of protactinium too high and the empty ones too low, which can close a gap, and then makes its magnetic order unreliable.", "Spin–orbit coupling takes the ground state's density of states at the Fermi level from 0.26 to 0.35 per eV per atom."]}, "run_times": {"this_property": ["HSE06 single point with band energies, 3 runs (14 atoms, 48 k-points, spin-polarised): from 41 min to 60 min (both of those: bands at 8 k-points) on 32 vCPUs (Intel Xeon), summing to 2.4 h.", "PBEsol+U single point, with its SCF unconverged, 2 runs (14 atoms, 8 k-points, spin-polarised): 9.8 to 12 min each on 4 vCPUs (Intel Xeon).", "PBEsol+U single point (14 atoms, 8 k-points, spin-polarised): 4.2 min on 16 vCPUs (Intel Xeon).", "PBEsol+U single point (14 atoms, 8 k-points, spin-polarised): 39 s on 4 vCPUs (Intel Xeon).", "PBEsol+U search for the lowest filling of the orbitals (14 atoms, 8 k-points, spin-polarised, light settings): 6.5 min on 4 vCPUs (Intel Xeon).", "Together these used 80 vCPU-hours."]}}